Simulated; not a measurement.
{"material": "amorphous Al₅₆Ta₂₅Sr₁₉ oxide", "family": "amorphous high-κ oxides", "design": {"base": "Al", "second": "Ta", "second_percent": 25, "third": "Sr", "third_percent": 19, "fourth": null, "fourth_percent": 0, "nitrogen": 0}, "nominal_atomic_percent": {"Al": 21.09, "O": 62.34, "Sr": 7.16, "Ta": 9.42}, "method": "One cell of this glass, which learned potentials quenched from the melt and DFT then relaxed. One cell's values scatter about the glass's. Springs kept the hot anions from pairing. So fast a quench leaves more disorder than a real glass has, and the composition may really crystallise or unmix. VASP then calculated the cells in r²SCAN+rVV10 at one k-point, without spin. A cell counts as relaxed if no force is over 0.15 eV/Å. A learned potential proposes how the ions follow a strain or a field, and directions in which it slides are pinned. That can leave one cell's modulus a fifth too high. The moduli are Voigt's averages, an upper bound. Neighbours are counted within 1.32 times the cation's usual distance to its three nearest anions, and their means are over the cations. The mean bond length averages each kind of bond's median. The formation energy is from the elements' crystals and molecules, whose runs had their own cutoff and k-meshes, with no correction. The electrons' responses are plain r²SCAN's. The spectrum is of independent electrons on a finer mesh, with the empty bands raised by HSE06's shift. Tauc's line is fitted where α is 30,000 to 200,000 per cm, and no gap is given where it ends well below the cells' lowest transitions. The index is at 633 nm, from ε∞ in a finite field, with that spectrum's dispersion.", "check_against_measurements": {"summary": "Against measurements on dense films and bulk glasses of oxides and oxynitrides, this method's mean error, and its root-mean-square error in a change, were: density 1% low and 5% (45 cases); Young's modulus 18% low and 21% (29 cases); index 1% high and 3% (34 cases); dielectric constant κ 3% low and 37% (76 cases); Tauc gap 13% low and 23% (31 cases, and 1 with no value). Over amorphous materials of all sorts, they were 1% high and 2% for 50 bond lengths, and 1% high and 13% for 53 coordination numbers. No formation energy or thermal conductivity was compared.", "properties": {"density": {"bar": "met", "least_change_taken_as_resolved": "12%"}, "Young's modulus": {"bar": "missed, with an error in a change of 21% (23% among films), against a bar of 11% and 64% for predicting no change", "least_change_taken_as_resolved": "26%"}, "refractive index": {"bar": "missed, with an error in a change of 4.1% among films, against a bar of 3.5% and 19% for predicting no change", "least_change_taken_as_resolved": "7%"}, "dielectric constant κ": {"bar": "missed, with an error in a change of 37% (45% among films), against a bar of 15% and 90% for predicting no change", "least_change_taken_as_resolved": "57%"}, "Tauc gap": {"bar": "missed, with an error in a change of 23%, against a bar of 9% and 39% for predicting no change", "least_change_taken_as_resolved": "26%"}, "mean bond length": {"bar": "missed, with an error in a change of 2.7% among films, against a bar of 2% and 22% for predicting no change", "least_change_taken_as_resolved": "4%"}, "mean coordination number": {"bar": "missed, with an error in a change of 13% (15% among films), against a bar of 10% and 69% for predicting no change", "least_change_taken_as_resolved": "17%"}}}, "atoms_in_the_cell": {"Al": 20, "O": 62, "Sr": 7, "Ta": 10}, "density_g_per_cm3": 5.053, "youngs_modulus_gpa": 102.414, "mean_coordination": 5.432, "mean_bond_length_angstrom": 2.079, "formation_energy_ev_per_atom": -3.206, "static_dielectric_constant": 11.166, "refractive_index": 1.806, "tauc_gap_ev": 5.14, "bulk_modulus_gpa": 87.32, "shear_modulus_gpa": 39.253, "electronic_dielectric_constant": 3.177, "hse06_gap_between_levels_at_gamma_ev": 4.921, "failures": [], "structure_from_the_learned_potential": {"cubic_cell_side_angstrom": 10.914, "positions_angstrom": {"Al": [[6.63, 6.313, 0.323], [4.161, 10.304, 8.673], [2.338, 5.632, 7.309], [3.834, 9.216, 6.175], [0.939, 1.338, 1.476], [3.662, 5.666, 10.152], [5.626, 5.867, 8.095], [9.262, 9.516, 8.08], [8.508, 8.08, 10.677], [6.73, 3.545, 9.819], [5.554, 8.308, 9.746], [6.472, 8.996, 7.352], [2.325, 8.11, 9.016], [7.785, 4.324, 4.425], [1.455, 6.818, 0.936], [7.967, 10.665, 3.877], [1.457, 3.934, 1.858], [3.432, 10.362, 0.383], [10.107, 0.931, 6.591], [0.86, 3.269, 8.668]], "O": [[6.777, 8.2, 0.076], [9.192, 8.072, 9.039], [0.77, 5.221, 0.926], [0.727, 8.379, 0.974], [1.779, 10.679, 0.913], [5.185, 2.826, 9.476], [2.289, 2.458, 1.213], [3.649, 7.913, 4.7], [6.339, 7.492, 8.211], [1.288, 6.868, 4.987], [4.419, 10.607, 1.771], [2.571, 7.038, 2.307], [7.963, 2.332, 10.135], [10.721, 1.027, 0.129], [6.727, 3.469, 5.506], [2.964, 5.067, 5.754], [3.608, 8.661, 7.912], [7.932, 9.802, 7.052], [1.123, 9.333, 9.397], [8.989, 0.574, 5.119], [9.99, 6.376, 3.1], [3.753, 5.503, 8.381], [3.881, 9.026, 10.262], [5.211, 6.491, 10.09], [0.515, 0.57, 3.033], [5.487, 5.669, 6.351], [9.637, 10.641, 9.375], [5.574, 9.104, 5.897], [2.392, 3.178, 9.491], [9.88, 7.151, 6.19], [7.104, 4.073, 2.827], [6.578, 4.447, 0.393], [8.038, 8.884, 3.795], [10.305, 3.508, 9.629], [4.614, 5.378, 3.765], [9.294, 3.498, 4.153], [0.136, 1.908, 5.401], [1.974, 4.589, 3.373], [5.009, 2.336, 1.328], [8.684, 0.854, 2.689], [8.792, 1.582, 7.649], [1.514, 7.256, 7.577], [5.864, 9.883, 8.826], [5.784, 6.235, 1.861], [3.665, 0.64, 9.987], [8.427, 6.322, 0.014], [3.835, 4.481, 0.535], [0.022, 2.853, 2.216], [2.078, 9.562, 5.778], [0.358, 1.68, 8.03], [10.711, 8.843, 4.427], [7.886, 6.081, 4.697], [3.398, 0.646, 4.036], [2.331, 6.798, 10.263], [4.067, 0.022, 7.052], [0.924, 4.59, 7.537], [10.577, 9.994, 6.942], [6.953, 4.764, 8.593], [4.313, 2.78, 6.519], [6.299, 0.405, 3.978], [4.778, 3.015, 3.645], [9.35, 9.296, 0.648]], "Sr": [[9.254, 4.514, 1.359], [2.41, 1.368, 6.152], [1.934, 9.482, 3.184], [9.22, 5.765, 8.435], [5.93, 7.543, 4.022], [0.291, 4.583, 5.116], [6.447, 1.193, 6.613]], "Ta": [[4.825, 1.098, 3.02], [5.408, 4.327, 2.103], [9.254, 7.458, 4.329], [4.888, 4.126, 5.456], [9.553, 1.696, 9.415], [2.835, 6.288, 4.03], [0.076, 9.894, 10.864], [10.019, 1.7, 3.696], [0.595, 8.431, 6.119], [3.753, 2.542, 10.609]]}}, "structure_relaxed_by_dft": {"cubic_cell_side_angstrom": 10.913, "positions_angstrom": {"Al": [[6.636, 6.337, 0.337], [4.148, 10.294, 8.667], [2.359, 5.62, 7.315], [3.834, 9.216, 6.16], [0.938, 1.333, 1.471], [3.686, 5.667, 10.143], [5.648, 5.862, 8.07], [9.287, 9.498, 8.093], [8.528, 8.107, 10.732], [6.733, 3.558, 9.821], [5.562, 8.312, 9.743], [6.478, 8.99, 7.347], [2.343, 8.113, 9.013], [7.786, 4.307, 4.426], [1.46, 6.8, 0.911], [7.944, 10.654, 3.865], [1.46, 3.918, 1.866], [3.411, 10.34, 0.377], [10.071, 0.915, 6.59], [0.848, 3.276, 8.676]], "O": [[6.788, 8.217, 0.075], [9.286, 8.095, 9.119], [0.786, 5.198, 0.91], [0.716, 8.347, 0.898], [1.759, 10.662, 0.901], [5.182, 2.847, 9.469], [2.31, 2.443, 1.234], [3.649, 7.921, 4.693], [6.35, 7.489, 8.208], [1.279, 6.881, 4.99], [4.398, 10.596, 1.763], [2.549, 7.041, 2.296], [7.943, 2.332, 10.137], [10.734, 1.044, 0.105], [6.712, 3.439, 5.485], [2.977, 5.094, 5.747], [3.622, 8.641, 7.893], [7.958, 9.76, 7.063], [1.167, 9.367, 9.356], [8.968, 0.557, 5.108], [9.999, 6.384, 3.102], [3.786, 5.487, 8.373], [3.878, 9.018, 10.245], [5.222, 6.504, 10.098], [0.504, 0.558, 3.016], [5.51, 5.662, 6.325], [9.638, 10.648, 9.367], [5.579, 9.12, 5.893], [2.375, 3.179, 9.504], [9.874, 7.181, 6.226], [7.098, 4.078, 2.833], [6.574, 4.466, 0.393], [8.023, 8.874, 3.793], [10.281, 3.533, 9.614], [4.597, 5.375, 3.748], [9.297, 3.5, 4.129], [0.104, 1.89, 5.406], [1.952, 4.595, 3.382], [5.011, 2.33, 1.316], [8.67, 0.839, 2.682], [8.764, 1.577, 7.642], [1.527, 7.235, 7.583], [5.857, 9.88, 8.813], [5.794, 6.25, 1.877], [3.661, 0.636, 9.99], [8.435, 6.346, 0.06], [3.845, 4.486, 0.535], [0.031, 2.843, 2.21], [2.078, 9.567, 5.779], [0.33, 1.691, 8.042], [10.705, 8.842, 4.451], [7.919, 6.055, 4.725], [3.38, 0.652, 4.036], [2.343, 6.786, 10.243], [4.061, 0.019, 7.048], [0.945, 4.578, 7.527], [10.585, 10.006, 6.948], [6.971, 4.778, 8.599], [4.271, 2.781, 6.5], [6.281, 0.403, 3.965], [4.751, 3.023, 3.623], [9.351, 9.353, 0.689]], "Sr": [[9.265, 4.526, 1.386], [2.375, 1.334, 6.166], [1.898, 9.477, 3.19], [9.249, 5.79, 8.472], [5.939, 7.515, 4.061], [0.27, 4.581, 5.126], [6.418, 1.18, 6.615]], "Ta": [[4.805, 1.092, 3.004], [5.406, 4.335, 2.096], [9.257, 7.467, 4.338], [4.875, 4.116, 5.435], [9.541, 1.706, 9.413], [2.82, 6.293, 4.023], [0.073, 9.894, 10.826], [10.008, 1.686, 3.691], [0.606, 8.419, 6.149], [3.753, 2.536, 10.604]]}}, "run_times": ["melt and quench on the learned potential PET-MAD-S 1.6 (with VASP's single points, to correct its pressure), 6 runs (98 to 99 atoms): 6,268 to 6,761 s each on 4 vCPUs (AMD EPYC).", "r²SCAN+rVV10 relaxation in VASP, 6 runs (98 to 99 atoms): 296 to 412 s each on 16 vCPUs (AMD EPYC, Intel Xeon).", "r²SCAN response to a field in VASP, 4 runs (98 to 99 atoms): 676 to 2,237 s each on 16 vCPUs (AMD EPYC, Intel Xeon).", "r²SCAN+rVV10 force constants in VASP, 4 runs (98 to 99 atoms): 638 to 703 s each on 16 vCPUs (AMD EPYC, Intel Xeon).", "r²SCAN+rVV10 elastic constants in VASP, 5 runs (98 to 99 atoms): 806 to 1,832 s each on 16 vCPUs (AMD EPYC, Intel Xeon).", "HSE06 levels in VASP, 4 runs (98 to 99 atoms): 143 to 270 s each on 16 vCPUs (AMD EPYC, Intel Xeon).", "r²SCAN optical spectrum in VASP, 4 runs (98 to 99 atoms): 447 to 974 s each on 16 vCPUs (AMD EPYC, Intel Xeon).", "r²SCAN+rVV10 elastic constants in VASP, with no result: 1,029 s on 16 vCPUs (Intel Xeon)."]}